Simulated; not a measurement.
{"material": "amorphous B₇₀Si₂₂Na₈ oxide", "nominal_atomic_percent": {"B": 27.67, "Na": 3.16, "O": 60.47, "Si": 8.7}, "how_its_cells_were_made": "The learned potential PET-MAD-S 1.6 cooled 6 melts of about 98 atoms (starting temperature 3500 to 4300 K) at 95 to 120 K/ps, with its pressure corrected to DFT's, to 45% of their starting temperature, and then to 300 K in a few ps. VASP, in r²SCAN+rVV10 without spin, then relaxed each glass's atoms and volume at 0 K. Springs kept the hot anions from pairing. So fast a quench leaves more disorder than a real glass has, and the composition may really crystallise or unmix.", "cell": "Number 1 of 6. One cell's values scatter about the glass's.", "atoms_in_the_cell": {"B": 27, "Na": 3, "O": 60, "Si": 9}, "structure": {"method": "A learned potential's quench, last relaxed in r²SCAN+rVV10 by our DFT code.", "cubic_cell_side_angstrom": 10.527, "positions_angstrom": {"B": [[9.02, 8.05, 2.08], [9.57, 7.71, 8.48], [1.95, 7.25, 3.18], [7.42, 0.7, 4.43], [2.26, 7.22, 8.11], [0.76, 4.14, 10.27], [1.89, 5.96, 1.09], [1.42, 1.18, 7.69], [5.37, 0.26, 1.57], [0.95, 7.68, 10.03], [4.06, 4.78, 0.02], [1.78, 5.14, 7.02], [6.0, 4.57, 3.18], [8.37, 4.36, 3.18], [4.28, 2.24, 0.41], [9.78, 8.11, 6.12], [7.54, 0.32, 8.31], [8.63, 10.2, 6.28], [0.12, 3.79, 3.39], [6.65, 8.68, 1.43], [5.91, 4.92, 8.72], [9.13, 10.3, 3.05], [5.73, 7.04, 2.81], [1.83, 2.12, 0.48], [3.59, 6.54, 6.27], [5.78, 7.41, 5.26], [5.57, 9.4, 9.13]], "Na": [[2.82, 4.35, 3.96], [3.63, 8.0, 0.46], [7.06, 2.91, 0.54]], "O": [[0.7, 1.58, 1.08], [9.43, 3.58, 2.76], [6.18, 7.63, 3.97], [4.39, 1.97, 9.48], [1.59, 6.01, 8.05], [4.82, 5.19, 9.43], [0.23, 1.82, 7.9], [6.25, 5.78, 7.7], [4.31, 9.78, 9.57], [4.41, 3.66, 0.71], [10.28, 4.13, 9.31], [1.72, 3.15, 10.12], [0.93, 7.34, 4.04], [7.82, 10.35, 3.47], [0.82, 5.02, 0.76], [2.15, 0.69, 8.75], [7.86, 8.07, 1.34], [4.3, 0.45, 7.29], [6.47, 10.41, 8.99], [8.89, 3.62, 7.19], [2.82, 5.39, 6.13], [9.64, 9.25, 2.38], [4.06, 2.13, 5.34], [9.89, 0.88, 3.27], [9.51, 6.89, 2.53], [8.27, 7.3, 8.35], [1.91, 0.28, 3.12], [5.48, 5.72, 2.68], [6.75, 3.85, 8.9], [7.13, 4.0, 2.65], [3.11, 5.69, 0.3], [6.37, 1.53, 4.2], [1.9, 1.04, 6.4], [6.38, 2.98, 6.44], [3.03, 1.66, 0.88], [1.09, 2.8, 3.36], [3.61, 10.07, 4.91], [2.87, 8.3, 3.03], [5.38, 1.53, 1.1], [1.41, 7.33, 0.71], [8.34, 10.0, 7.6], [6.54, 7.9, 6.29], [0.99, 4.06, 6.89], [5.58, 7.85, 1.71], [10.15, 7.68, 9.72], [8.49, 5.35, 4.06], [7.8, 1.64, 8.38], [7.99, 0.72, 5.68], [2.24, 6.08, 2.49], [1.93, 8.08, 9.09], [10.29, 8.11, 7.4], [5.82, 8.1, 8.87], [0.41, 4.92, 4.06], [9.41, 9.34, 5.58], [6.43, 9.99, 1.16], [4.42, 10.27, 2.4], [5.31, 3.97, 4.2], [3.26, 7.49, 7.21], [9.57, 6.96, 5.48], [4.62, 6.7, 5.41]], "Si": [[3.44, 0.75, 5.96], [3.79, 0.65, 8.84], [0.79, 1.33, 2.68], [10.36, 3.4, 7.85], [7.46, 3.04, 7.66], [5.58, 2.63, 5.09], [6.77, 7.31, 7.8], [10.01, 6.32, 4.02], [3.18, 9.86, 3.34]]}}, "density": {"method": "The volume that VASP's r²SCAN+rVV10 gave after the learned potential's quench.", "known_error": "It was 4% from the measured density (root mean square) in 45 oxide glasses and dense films.", "g_per_cm3": 2.24}, "thermal_conductivity": {"method": "Calculated by the harmonic theory of Allen and Feldman, in r²SCAN+rVV10 without spin, by our plane-wave PAW DFT code. That relaxed the cell's atoms again at its volume, to 0.003 eV/Å, and found its force constants by perturbation theory, at 500 eV and Γ. They were interpolated to 4×4×4 wavevectors, with the long-ranged forces of the Born charges. A mode's diffusivity sums its couplings to the others by the heat flux, and we gave that sum's delta function a Gaussian's standard deviation of 2 meV, which is four spacings of the lower half of the modes. The modes have Bose–Einstein statistics, and the structure is frozen at every temperature. Anharmonicity, the long free paths of sound waves, any electrons' heat and a film's interfaces are left out.", "known_error": "It usually reads low, and it failed its check on films. For about 55 bulk oxide glasses at room temperature, it gave a median 0.8 of the measured value, and 0.65 to 1.1 for eight in ten. About a quarter of those were measured as diffusivities, which we multiplied by our own heat capacities. For 19 oxide and nitride films the median was 0.8 too, but that range was 0.5 to 1.6, and it predicted the changes between one laboratory's films no better than assuming none. In–Zn and In–Ga–Zn oxides read 0.45 to 0.75, and no oxide of Hf or Zr could be checked. Other temperatures are nearly unchecked, and the cold values can be much lower still, as Si₃N₄'s was at 100 K.", "at_300_k_w_per_m_k": 0.737, "along_x_y_and_z_at_300_k_w_per_m_k": [0.821, 0.787, 0.602], "by_temperature_w_per_m_k": {"100 K": 0.353, "150 K": 0.486, "200 K": 0.588, "250 K": 0.67, "300 K": 0.737, "400 K": 0.839, "500 K": 0.913, "600 K": 0.966}}, "dielectric_response": {"method": "Perturbation theory in r²SCAN+rVV10 by our DFT code, on a shifted 2×2×2 mesh, with the ions' part from the harmonic modes at Γ. One soft mode can dominate that part in a cell.", "known_error": "These weren't themselves checked against measurements. In 356 oxide cells both constants were a median 2% above those of a method in VASP, whose static constant erred by about 25% against measured oxides. That one was 1.6 to 1.8 times too high for five of nine films with much La or Zr, and only 0.4 to 0.6 of the four highest measured constants, those of Nb₂O₅, SrTa₂O₆, LaLuO₃ and a bismuth borate.", "electronic_dielectric_constant": 2.3, "static_dielectric_constant": 4.43, "mean_born_charges_e": {"B": 2.24, "Na": 1.15, "O": -1.57, "Si": 3.33}}, "run_times": ["r²SCAN+rVV10 relaxation, perturbation theory with a field and Allen–Feldman sums in our DFT code (99 atoms): 281 s on 16 vCPUs (AMD EPYC)."]}